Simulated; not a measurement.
{"formula": "Rb3Ta2AsS11", "space_group": "Cc", "property": "relaxed structure and ground state", "method": {"name": "LDA", "program": "dft", "in_general": "The crystal is relaxed with density functional theory in a plane-wave PAW code, using LDA, the local density approximation, with spin. DFT starts from a learned potential's guess (PET-MAD or PET-OMat) where that lies near the starting structure, and from the starting structure too where the guess goes far. A few collinear magnetic orders are tried wherever a moment survives, and the relaxation keeps the starting symmetry unless such an order lowers it. All this is at 0 K, for perfectly ordered crystals, without zero-point energy, spin–orbit coupling, a Hubbard U or long-range dispersion forces.", "caveats": ["Its PAW files were made for PBE, and in tests two programs' LDA formation energies typically differed by 0.01 eV per atom, and by 0.02 in oxides."]}, "values": {"volume_Å3_per_atom": 23.92, "density_g_per_cm3": 4.27, "formation_energy_eV_per_atom": -0.899, "band_gap_eV": 1.68, "least_direct_gap_eV": 1.78, "magnetic_order": "none"}, "structure": {"cell": {"a": 14.158, "b": 12.499, "c": 9.316, "beta": 99.39}, "sites": [["Rb", "4a", 0, 0.0673, 0], ["Rb", "4a", 0.1107, 0.4198, 0.759], ["Rb", "4a", 0.2468, 0.0755, 0.6678], ["Ta", "4a", 0.1991, 0.2319, 0.2778], ["Ta", "4a", 0.3815, 0.2984, 0.0881], ["As", "4a", 0.4635, 0.1629, 0.8211], ["S", "4a", 0.0327, 0.1649, 0.6782], ["S", "4a", 0.0913, 0.3096, 0.0751], ["S", "4a", 0.1156, 0.3425, 0.4342], ["S", "4a", 0.1301, 0.0813, 0.332], ["S", "4a", 0.2004, 0.2129, 0.0164], ["S", "4a", 0.2938, 0.465, 0.0362], ["S", "4a", 0.3026, 0.4099, 0.2477], ["S", "4a", 0.333, 0.2528, 0.4778], ["S", "4a", 0.3668, 0.1687, 0.2995], ["S", "4a", 0.3975, 0.325, 0.8313], ["S", "4a", 0.3911, 0.107, 0.0119]], "relaxed_in": "LDA", "starting_structure": "a measured one from the Crystallography Open Database", "before_relaxation": {"space_group": "Cc", "cell": {"a": 14.44, "b": 12.801, "c": 9.569, "beta": 99.29}, "sites": [["Rb", "4a", 0, 0.0663, 0], ["Rb", "4a", 0.1193, 0.4194, 0.7569], ["Rb", "4a", 0.2507, 0.0773, 0.6703], ["Ta", "4a", 0.2014, 0.2295, 0.277], ["Ta", "4a", 0.3872, 0.2915, 0.0916], ["As", "4a", 0.4683, 0.1561, 0.8298], ["S", "4a", 0.0332, 0.1669, 0.6801], ["S", "4a", 0.0978, 0.3037, 0.073], ["S", "4a", 0.1197, 0.3425, 0.4296], ["S", "4a", 0.1335, 0.0831, 0.33], ["S", "4a", 0.2045, 0.2077, 0.0213], ["S", "4a", 0.3, 0.4543, 0.0349], ["S", "4a", 0.306, 0.4042, 0.241], ["S", "4a", 0.3334, 0.2501, 0.4741], ["S", "4a", 0.3675, 0.1667, 0.303], ["S", "4a", 0.4019, 0.3134, 0.838], ["S", "4a", 0.4046, 0.1026, 0.0206]]}}, "measured": ["Measured at 100 K: a = 14.440 Å, b = 12.801 Å, c = 9.569 Å and β = 99.29° (Bera et al., Journal of the American Chemical Society, 2008; COD 4101694). The relaxed volume is 6.8% smaller. In the measured cell, the relaxed fractional coordinates put every atom within 0.16 Å of its measured place."], "notes_on_the_results": {"notes": ["Relaxed Rb₃Ta₂AsS₁₁: space group Cc, 34 atoms in the primitive cell, 23.92 Å³ per atom, 4.27 g/cm³", "Neighbours: Rb1 has 11 S at 3.20 to 3.86 Å [1 more S at 4.10 Å]. Rb2 has 11 S at 3.19 to 3.85 Å and 1 As at 3.78 Å [1 more S at 4.18 Å]. Rb3 has 10 S at 3.12 to 3.94 Å and 1 As at 3.35 Å [2 more S at 4.23 to 4.24 Å]. Ta1 has 7 S at 2.22 to 2.70 Å [distorted TaS₇ pentagonal bipyramid]. Ta2 has 7 S at 2.22 to 2.76 Å. As has 3 S (2 at 2.24 and 1 at 2.30 Å) and 2 Rb at 3.35 and 3.78 Å. S1 and S4 have 1 Ta at 2.22 Å and 4 Rb at 3.12 to 3.42 Å. S2 has 1 S at 2.10 Å, 1 Ta at 2.43 Å (S–S–Ta 65°) and 3 Rb (1 at 3.30, 1 at 3.32 and 1 at 3.78 Å). S3 has 1 As at 2.24 Å, 1 Ta at 2.45 Å (As–S–Ta 103°) and 2 Rb at 3.19 and 3.39 Å. S5 has 1 S at 2.10 Å, 2 Ta at 2.45 and 2.76 Å and 4 Rb at 3.35 to 3.89 Å. S6 and S8 have 1 S at 2.07 to 2.09 Å, 1 Ta at 2.43 to 2.45 Å (S–S–Ta 65 to 66°) and 2 Rb at 3.20 to 3.39 Å. S7 and S9 have 1 S at 2.07 to 2.09 Å, 2 Ta at 2.44 to 2.70 Å and 2 Rb at 3.36 to 3.70 Å. S10 and S11 have 1 As at 2.24 to 2.30 Å, 1 Ta at 2.46 to 2.51 Å (As–S–Ta 89 to 91°) and 3 Rb at 3.53 to 3.94 Å. The shortest Ta–Ta distance is 3.46 Å and Rb–Ta 3.90 Å.", "Formation energy: −0.899 eV per atom, from bcc Rb (space group Im-3m), bcc Ta (space group Im-3m), grey As (space group R-3m) and orthorhombic S₈ (space group Fddd).", "Magnetism: no moments survive from a start with parallel spins.", "Band gap (LDA): 1.68 eV, indirect, from Γ to a point near k = (0.87, 0, −0.58). The least direct gap is 1.78 eV, at a point near k = (0.71, 0.05, 0.41). Here k is in the reciprocal axes of the conventional cell."]}, "run_times": {"this_calculation": ["The learned potential PET-MAD, first guess at the structure, which DFT may not use (34 atoms): 19 s on 4 vCPUs (AMD EPYC).", "LDA single point (34 atoms, 12 k-points, spin-polarised): 32 s on 4 vCPUs (AMD EPYC).", "LDA single point (34 atoms, 48 k-points): 13 s on 16 vCPUs (AMD EPYC).", "LDA relaxation (34 atoms, 12 k-points, 9 steps): 17 s on 16 vCPUs (AMD EPYC).", "LDA single point with band energies, 3 runs (34 atoms, 12 k-points): from 27 s (bands at 45 k-points) to 57 s (bands at 36 k-points) on 16 vCPUs (AMD EPYC), summing to 1.9 min.", "Together these used 42 vCPU-minutes."]}}